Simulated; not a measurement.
{"series": "Adsorption of H2O on layered materials, beyond DFT", "what_changes": "the material", "about": "These values are gathered from the members' own records, and the series may have further members that aren't given here. A pair of members is compared in the methods that have both. The methods disagree on it if two put it in opposite orders, each by more than any stated margin, and it's otherwise too close to tell if one is within that margin. Signs are counted likewise. A percentage is null where the mean size is within the margin. Agreement between methods doesn't show that they're right.", "quantities": [{"quantity": "adsorption energy, in eV", "methods_and_checks": ["Plane-wave PAW DFT, with one adsorbate in a periodic slab's cell. A learned potential proposed the poses, r²SCAN+rVV10 relaxed the best, and the other functionals took its lowest structure, which they relaxed again on metals and left as it was elsewhere, so another form may be lower in them. Each value is for the lowest structure found in which the adsorbate stays whole, counted from the clean slab and the free adsorbate, and is negative for binding. A member that reacted in every start, or in effect in its lowest structure, is missing. Reactions weren't searched for and no barrier was calculated, so a member with no remark on a lower product may be only metastable too. Members can also differ in their cell, as each one's coverage shows, and unlike surfaces in their slab's thickness and in how fully they're ended. The methods beyond DFT are single points on r²SCAN+rVV10's structures. The RPA takes the whole slab and PBEsol's orbitals, and rSE adds renormalised single excitations. A CCSD(T)-corrected value is RPA+rSE's on the slab, or failing that r²SCAN+rVV10's, plus CCSD(T)'s difference from it on a capped cluster."], "members": [{"member": "a free sheet of graphene", "note": "0.8 per nm²; no bond to the surface; in RPA its class passed our check against measurements", "RPA": -0.09, "r²SCAN+rVV10": -0.13, "rev-vdW-DF2": -0.11, "RPBE-D3": -0.13}, {"member": "graphite(0001)", "note": "0.8 per nm²; no bond to the surface; in RPA its class passed our check against measurements", "RPA": -0.09, "r²SCAN+rVV10": -0.14, "rev-vdW-DF2": -0.12, "RPBE-D3": -0.13}, {"member": "a free monolayer of h-BN", "note": "0.7 per nm²; hydrogen-bonded; in r²SCAN+rVV10 its class is unchecked against measurements; in CCSD(T) its class is unchecked against measurements", "CCSD(T)-corrected": -0.11, "RPA+rSE": -0.12, "RPA": -0.09, "r²SCAN+rVV10": -0.15, "rev-vdW-DF2": -0.13, "RPBE-D3": -0.14, "HSE06-D3": -0.13, "ωB97M-V": -0.14}, {"member": "a free monolayer of MoS₂", "note": "0.7 per nm²; no bond to the surface; in r²SCAN+rVV10 its class is unchecked against measurements; in RPA+rSE its class is unchecked against measurements; a value beyond DFT has a doubt", "RPA+rSE": -0.14, "RPA": -0.07, "r²SCAN+rVV10": -0.14, "rev-vdW-DF2": -0.13, "RPBE-D3": -0.14, "HSE06-D3": -0.16, "ωB97M-V": -0.14}, {"member": "a free monolayer of WS₂", "note": "0.7 per nm²; no bond to the surface; in r²SCAN+rVV10 its class is unchecked against measurements; in RPA+rSE its class is unchecked against measurements; a value beyond DFT has a doubt", "RPA+rSE": -0.14, "RPA": -0.07, "r²SCAN+rVV10": -0.14, "rev-vdW-DF2": -0.13, "RPBE-D3": -0.15, "HSE06-D3": -0.17, "ωB97M-V": -0.14}, {"member": "a free monolayer of WSe₂", "note": "0.7 per nm²; no bond to the surface; in r²SCAN+rVV10 its class is unchecked against measurements; in RPA+rSE its class is unchecked against measurements; a value beyond DFT has a doubt", "RPA+rSE": -0.13, "RPA": -0.07, "r²SCAN+rVV10": -0.14, "rev-vdW-DF2": -0.12, "RPBE-D3": -0.15, "HSE06-D3": -0.17, "ωB97M-V": -0.14}], "agreement": {"margin": 0.05, "all methods": {"on_each_member's_sign": {"agree": 6, "disagree": 0}, "on_each_pair's_order": {"agree": 0, "disagree": 0, "too_close_to_tell": 15}}, "r²SCAN+rVV10 against RPA": {"on_each_member's_sign": {"agree": 6, "disagree": 0}, "on_each_pair's_order": {"agree": 0, "disagree": 0, "too_close_to_tell": 15}, "mean_difference": -0.06, "mean_absolute_difference_as_percent_of_the_mean_size": 75.0, "mean_absolute_difference_in_changes_between_members_as_percent_of_their_mean_size": null}, "rev-vdW-DF2 against RPA": {"on_each_member's_sign": {"agree": 6, "disagree": 0}, "on_each_pair's_order": {"agree": 0, "disagree": 0, "too_close_to_tell": 15}, "mean_difference": -0.0433, "mean_absolute_difference_as_percent_of_the_mean_size": 54.2, "mean_absolute_difference_in_changes_between_members_as_percent_of_their_mean_size": null}, "RPBE-D3 against RPA": {"on_each_member's_sign": {"agree": 6, "disagree": 0}, "on_each_pair's_order": {"agree": 0, "disagree": 0, "too_close_to_tell": 15}, "mean_difference": -0.06, "mean_absolute_difference_as_percent_of_the_mean_size": 75.0, "mean_absolute_difference_in_changes_between_members_as_percent_of_their_mean_size": null}, "RPA+rSE against RPA": {"on_each_member's_sign": {"agree": 4, "disagree": 0}, "on_each_pair's_order": {"agree": 0, "disagree": 0, "too_close_to_tell": 6}, "mean_difference": -0.0575, "mean_absolute_difference_as_percent_of_the_mean_size": 76.7, "mean_absolute_difference_in_changes_between_members_as_percent_of_their_mean_size": null}, "HSE06-D3 against RPA": {"on_each_member's_sign": {"agree": 4, "disagree": 0}, "on_each_pair's_order": {"agree": 0, "disagree": 0, "too_close_to_tell": 6}, "mean_difference": -0.0825, "mean_absolute_difference_as_percent_of_the_mean_size": 110.0, "mean_absolute_difference_in_changes_between_members_as_percent_of_their_mean_size": null}, "ωB97M-V against RPA": {"on_each_member's_sign": {"agree": 4, "disagree": 0}, "on_each_pair's_order": {"agree": 0, "disagree": 0, "too_close_to_tell": 6}, "mean_difference": -0.065, "mean_absolute_difference_as_percent_of_the_mean_size": 86.7, "mean_absolute_difference_in_changes_between_members_as_percent_of_their_mean_size": null}}}]}